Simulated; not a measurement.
{"formula": "Zr2IrZn16", "space_group": "R3m", "property": "relaxed structure and formation energy", "method": {"name": "r²SCAN", "program": "dft", "known_error": "On alloys and other crystals with few anions or none in our tests, it missed measured formation enthalpies by 0.05 eV per atom and volumes by 1.5% on average. Its competing phases and elements may have used any of our builds. Put on one zero, their energies agreed within 0.13 meV per atom in nine of ten, but about one magnetic run in fifty ended in another state."}, "notes": ["A learned potential took the relaxation's first steps, and DFT finished it. No distortion of lower symmetry was looked for, except any that an order of spins or orbitals brings, so the crystal may be unstable against one.", "The values with spin–orbit coupling rest on a further run, with no atom moved. All the others leave it out.", "The hull is built from a list of measured and predicted phases of these elements, in the same method. Most of those were relaxed by a learned potential and then loosely by DFT, which in a few left the potential's cell as it was.", "In our tests the cohesive energies of 22 transition metals missed by 0.4 eV per atom on average, and a compound carries its elements' errors in proportion.", "The states at the Fermi level are averaged over about 0.1 eV.", "A label such as Zr1 counts that element's sites, in the structure's order.", "The formation energy is relative to ω-Zr (lower in r²SCAN than its usual form), fcc Ir and hcp Zn.", "Our list of phases has no other structure of this formula, so none was compared."], "values": {"formation_energy_eV_per_atom": -0.223, "energy_above_hull_meV_per_atom": 36, "cohesive_energy_eV_per_atom": 2.44, "band_gap_eV": 0.0, "states_at_fermi_level_per_eV_per_atom": 0.25, "unenhanced_sommerfeld_coefficient_mJ_per_K2_per_mol_of_atoms": 0.59, "density_g_per_cm3": 8.45, "volume_Å3_per_atom": 14.69, "magnetic_order": "none", "formation_energy_with_spin_orbit_eV_per_atom": -0.222, "band_gap_with_spin_orbit_eV": 0.0, "states_at_fermi_level_with_spin_orbit_per_eV_per_atom": 0.25, "dimensions_of_bonding": 3, "is_polar": true, "nearest_neighbours_Å": {"Zn–Zn": 2.47, "Ir–Zn": 2.63, "Zr–Ir": 2.82, "Zr–Zn": 3.0}, "neighbours": {"Zr1": "19 Zn at 3.00 to 3.33 Å", "Zr2": "1 Ir at 2.82 Å and 15 Zn (6 at 3.09, 6 at 3.12 and 3 at 3.22 Å)", "Ir": "13 Zn at 2.63 to 2.86 Å and 1 Zr at 2.82 Å", "Zn1": "1 Ir at 2.64 Å, 12 Zn (3 at 2.64, 3 at 2.83 and 6 at 2.88 Å) and 1 Zr at 3.00 Å", "Zn2": "8 Zn at 2.47 to 2.68 Å, 1 Ir at 2.75 Å and 2 Zr at 3.08 and 3.12 Å", "Zn3": "9 Zn at 2.48 to 2.64 Å, 1 Ir at 2.63 Å and 2 Zr at 3.22 and 3.33 Å [icosahedron]", "Zn4": "9 Zn at 2.47 to 2.83 Å and 3 Zr (1 at 3.12, 1 at 3.28 and 1 at 3.32 Å)", "Zn5": "9 Zn at 2.48 to 2.88 Å, 1 Ir at 2.86 Å and 2 Zr at 3.09 and 3.10 Å [distorted icosahedron]"}, "lowest_mixture_of_other_formulas": [{"formula": "Zr5Zn39", "space_group": "C2/m", "share_of_atoms": 0.592, "formation_energy_eV_per_atom": -0.203, "structure_is_from": "the Materials Project"}, {"formula": "ZrIr2Zn20", "space_group": "Fd-3m", "share_of_atoms": 0.338, "formation_energy_eV_per_atom": -0.244, "structure_is_by_analogy": true}, {"formula": "ZrIrZn", "space_group": "Cmcm", "share_of_atoms": 0.07, "formation_energy_eV_per_atom": -0.81, "structure_is_from": "Alexandria"}], "energy_above_that_mixture_meV_per_atom": 36}, "structure": {"cell": {"a": 8.7, "c": 12.775}, "sites": [["Zr", "3a", 0, 0, 0], ["Zr", "3a", 0, 0, 0.338], ["Ir", "3a", 0, 0, 0.5586], ["Zn", "3a", 0, 0, 0.7653], ["Zn", "9b", 0.1638, 0.8362, 0.1446], ["Zn", "9b", 0.1665, 0.8335, 0.496], ["Zn", "9b", 0.1749, 0.8251, 0.8468], ["Zn", "18c", 0.0409, 0.3732, 0.3276]], "relaxed_in": "r²SCAN", "before_relaxation": {"source": "a calculated one from the Alexandria database", "space_group": "R3m", "cell": {"a": 8.811, "c": 12.954}, "sites": [["Zr", "3a", 0, 0, 0], ["Zr", "3a", 0, 0, 0.3398], ["Ir", "3a", 0, 0, 0.5579], ["Zn", "3a", 0, 0, 0.7656], ["Zn", "9b", 0.1645, 0.8355, 0.143], ["Zn", "9b", 0.1672, 0.8328, 0.4965], ["Zn", "9b", 0.177, 0.823, 0.8483], ["Zn", "18c", 0.0406, 0.373, 0.3277]]}}, "notes_on_the_results": {"notes": ["No lower state came from starting with parallel or opposed spins."]}, "run_times": {"relaxation_and_ground_state": ["The learned potential PET-MAD, first guess at the structure, which DFT may not use (19 atoms): 15 s on 4 vCPUs (Intel Xeon).", "r²SCAN single point, 7 runs (19 atoms): from 28 s (112 k-points, light settings) to 62 s (112 k-points, spin-polarised, light settings) on 4 vCPUs (Intel Xeon), summing to 5.3 min.", "r²SCAN single point, 5 runs: from 15 s (19 atoms, 400 k-points) to 2.2 min (38 atoms, 56 k-points, spin-polarised, light settings) on 16 vCPUs, summing to 5.2 min.", "r²SCAN relaxation (19 atoms, 175 k-points, 5 steps): 18 s on 16 vCPUs (Intel Xeon).", "r²SCAN single point with band energies (19 atoms, 175 k-points, bands at 98 k-points): 46 s on 16 vCPUs (Intel Xeon).", "r²SCAN single point with density of states (19 atoms, 80 k-points, 640-point k-mesh for the density of states): 14 s on 16 vCPUs (AMD EPYC).", "r²SCAN+SOC single point with density of states (19 atoms, 80 k-points, 640-point k-mesh for the density of states): 80 s on 16 vCPUs (Intel Xeon).", "Together these used 2.5 vCPU-hours."]}}